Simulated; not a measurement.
{"formula": "NaSr2AlP3", "space_group": "C2/m", "property": "effective masses", "method": {"name": "r²SCAN without spin–orbit coupling or phonons, as the bare bands' conductivity masses, averaged over each edge's carriers at 300 K", "program": "The DFT code and BoltzTraP2 26.3.1"}, "notes": ["A carrier's mass is the harmonic mean over directions.", "The distance to the next band is the least at one k-point, among the states within 0.1 eV of the edge.", "Values are capped at 50 mₑ. A heavier mass is only rough, and the interpolation's noise can make it far too light.", "Coordinates of k are in the reciprocal axes of the conventional cell."], "caution": "Some of these results are doubtful; see the notes after them.", "structure": {"cell": {"a": 13.441, "b": 9.062, "c": 11.541, "beta": 107}, "sites": [["Na", "4g", 0, 0.1967, 0], ["Na", "4i", 0.146, 0, 0.2347], ["Sr", "4e", 0.25, 0.25, 0], ["Sr", "4f", 0.25, 0.25, 0.5], ["Sr", "8j", 0.0297, 0.278, 0.6859], ["Al", "4i", 0.1973, 0, 0.7329], ["Al", "4i", 0.4094, 0, 0.8827], ["P", "4i", 0.0868, 0, 0.5123], ["P", "4i", 0.0896, 0, 0.8618], ["P", "4i", 0.4107, 0, 0.0942], ["P", "4i", 0.4126, 0, 0.4868], ["P", "8j", 0.1839, 0.2959, 0.2279]], "relaxed_in": "r²SCAN", "starting_structure": "a calculated one from the Materials Project"}, "values": {"electron_mass_mₑ": 0.55, "electron_masses_by_direction_mₑ": {"along a": 0.24, "along b": 0.76, "normal to the ab plane": "over 50"}, "electron_density_of_states_mass_mₑ": 1.2, "effective_density_of_conduction_states_at_300_K_per_cm3": 3.5e+19, "conduction_bottom_at": "zone-boundary point k = (1, 0, 0)", "distance_to_the_next_conduction_band_eV": 0.84, "hole_mass_mₑ": 0.55, "hole_masses_by_direction_mₑ": {"along b": 0.29, "along a": 0.52, "normal to the ab plane": "over 50"}, "hole_density_of_states_mass_mₑ": 1.1, "effective_density_of_valence_states_at_300_K_per_cm3": 2.8e+19, "valence_top_at": "zone-boundary point k = (1, 0, 0)", "distance_to_the_next_valence_band_eV": 0.17}, "ground_state": {"method": "r²SCAN", "program": "dft", "energy_above_hull_meV_per_atom": 0, "magnetic_order": "none"}, "notes_on_the_results": {"notes": ["Electrons, whose edge lies at the zone-boundary point k = (1, 0, 0): 0.24 mₑ along a, 0.76 along b and 270 normal to the ab plane, with a harmonic mean of 0.55. Their density-of-states mass, with all bands and valleys, is 1.24 mₑ. At the edge's own wavevector, the next band lies 0.95 eV higher. Among the states within 0.1 eV of the edge, that vertical distance falls to about 0.84 eV.", "Holes, whose edge lies at the zone-boundary point k = (1, 0, 0): 0.29 mₑ along b, 0.52 along a and 65 normal to the ab plane, with a harmonic mean of 0.55. Their density-of-states mass, with all bands and valleys, is 1.07 mₑ. At the edge's own wavevector, the next band lies 0.28 eV lower. Among the states within 0.1 eV of the edge, that vertical distance falls to about 0.17 eV.", "The gap of these bands, 0.56 eV, is well under HSE06's with spin–orbit coupling, 0.97, so a light band's mass is probably too light.", "The remaining notes are on the crystal's structure and ground state.", "At its size, the gap in r²SCAN is typically 20 to 40% too narrow, by our tests, and can be under half the real one."], "on_the_method": {"known_error": "These bands' gap is far from HSE06's, which our tests don't cover, and a light band's mass can then be off by a factor of two or more."}}, "run_times": {"this_property": ["r²SCAN single point with band energies, 6 runs (28 atoms, 45 k-points): from 14 s (bands at 24 k-points) to 56 s (bands at 320 k-points) on 16 vCPUs (AMD EPYC), summing to 4.0 min.", "BoltzTraP2, band interpolation and Boltzmann transport (28 atoms, 3 bands, 677 irreducible k-points): 13 s on 4 vCPUs (AMD EPYC).", "Together these used 65 vCPU-minutes."]}}